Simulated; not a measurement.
{"conductor": "WC (WC type)", "space_group": "P-6m2 (187)", "shape": "a free-standing (0001) film with both faces ending in W", "atoms_in_the_bare_cut's_repeat": "W3C2", "cover_on_the_upper_face": "O", "nominal_thickness_nm_at_r²SCAN's_lattice": 0.71, "series": ["The (0001) films of WC (WC type) with both faces ending in W, with O on the upper face", "Covers on the 0.71 nm (0001) film of WC (WC type) with both faces ending in W"], "about": "The ballistic conductance counts the channels that are open along the current, with the atoms at rest. It's the most that this perfect periodic structure could pass, with ideal contacts, and isn't a resistivity: a real line conducts far less once it's longer than a mean free path, and roughness can scatter its surface's states most.", "method": "Plane-wave PAW DFT in VASP, in r²SCAN, PBEsol, RPBE and PBEsol+SOC, at 450 eV, with the datasets C, O and W_sv, about 13 Å of vacuum and no dipole correction. The structure is r²SCAN's, and in PBEsol and RPBE it's scaled evenly to that method's own bulk volume, without being relaxed again. PBEsol+SOC adds spin–orbit coupling to PBEsol's converged potential, without further self-consistency. The self-consistent run, which gives the work function, has a Gaussian smearing of 0.06 eV, and k-points that span 60 Å or more. In its fixed potential we took the bands and their slopes at 522 k-points in r²SCAN, on a mesh that is 2 times as fine near the Fermi level. Our own script then continued each level linearly across its cell of that mesh, found the chemical potential at 300 K, and averaged the number of open channels over the electrons' energies. The bulk's values are calculated likewise, along the same direction. The nominal thickness is that of a layer that holds the conductor's atoms at the bulk's mean volume for an atom. The adsorption energy is over the bare film and half of a molecule of O2, at 0 K and with no zero-point energy, so a negative one binds. 1 fΩ m² is 10⁻¹⁵ Ω m², and one quantum is 77.5 µS.", "structure_found_by": "It's a flat cut through the crystal. It keeps r²SCAN's bulk lattice along its plane, in the shortest repeat. PBEsol relaxed all its atoms, both as cut and from a shaken start with no symmetry. The shaken one ended no lower, to within 4 meV, so r²SCAN then relaxed the other. Longer repeats and other packings weren't searched, so it needn't be the lowest form, and a real film might reconstruct or break up. One O atom in each 2 of those repeats was then set on the upper face at 6 places in turn, and the whole film was shaken and relaxed in PBEsol. Those ended up to 0.82 eV apart, and r²SCAN relaxed the lowest, in any symmetry that it nearly had and that cost it no energy. Other coverages, other orders and starts beneath the face weren't tried. The cover has one atom in every 2 repeats of the bare film, or 6.8 per nm². It's perfectly ordered, so it changes the bands but scatters nothing. Its atoms lie 2.9 Å apart, in rows that are 5.1 Å apart and run at 60° to [11-20] and 30° to [1-100]. r²SCAN's relaxation has 0.1 eV of smearing, and k-points that span 40 Å or more. With those it also tried a start with parallel moments and one with mixed signs. No moment of 0.1 μB stayed that lowers the cell by 3 meV, so the final runs start with no spin.", "tests": "Our sums gave free electrons' exact conductance within 1% in one, two and three dimensions, but they can miscount at a node or a small gap, usually upwards, unless the mesh there is very fine. Several metals' bulk conductances are within about 1% of those that a second code, our DFT code, gave by another method, and CoSi's and CuAl2's within 3%. A finer mesh moved most tested bulks' by at most about 1%. In seven films, of Cu, Ru, Mo, NiAl, MoP, CoSi and NbAs, a cutoff of 600 eV, 5 Å more vacuum, denser k-points or a finer mesh for the bands moved r²SCAN's conductance by at most 1.1%, its excess energy by 0.4% and its work function by 0.03 eV (0.7%). ", "lab_check": "The conductance hasn't been checked against measurements. The work functions missed our check, on 24 clean faces of ten elements, in films of 1.5 nm or more, against Derry, Kern and Worth's recommended values (as arXiv:1902.07811 quotes them). On average r²SCAN's were 0.28 eV (5.9%) off, PBEsol's 0.20 eV (4.2%) and RPBE's 0.41 eV (8.7%), mostly too low, where our mark was 5%. Their changes between faces were 38 to 43% off, against a mark of 35%, though about 89% had the right sign.", "results": {"r²SCAN": {"ballistic_conductance_along": {"[11-20]": {"in_quanta_of_2e2_over_h_per_nm_of_width": 3.91, "per_area_of_the_cross_section_per_fOhm_m2": 0.427, "the_bulk's_per_fOhm_m2": 0.264, "over_the_bulk's": 1.61, "over_the_bare_film's": 0.825, "quanta_with_the_chemical_potential_shifted_by_eV": {"-0.2": 5.13, "-0.1": 4.54, "+0.1": 3.81, "+0.2": 3.66}, "conductivity_over_the_bulk's_if_all_states_had_one_lifetime": 1.52}, "[1-100]": {"in_quanta_of_2e2_over_h_per_nm_of_width": 4.0, "per_area_of_the_cross_section_per_fOhm_m2": 0.436, "the_bulk's_per_fOhm_m2": 0.264, "over_the_bulk's": 1.65, "over_the_bare_film's": 0.851, "quanta_with_the_chemical_potential_shifted_by_eV": {"-0.2": 4.69, "-0.1": 4.49, "+0.1": 3.81, "+0.2": 3.57}, "conductivity_over_the_bulk's_if_all_states_had_one_lifetime": 1.58}}, "density_of_states_at_the_chemical_potential_per_eV_and_atom_of_the_conductor": 0.21, "the_bulk's_density_of_states": 0.135, "mean_of_the_two_faces'_work_functions_eV": 5.24, "adsorption_energy_eV_per_atom": -4.79}, "PBEsol": {"lengths_scaled_by": 0.9952, "ballistic_conductance_along": {"[11-20]": {"in_quanta_of_2e2_over_h_per_nm_of_width": 4.49, "per_area_of_the_cross_section_per_fOhm_m2": 0.493, "the_bulk's_per_fOhm_m2": 0.303, "over_the_bulk's": 1.62, "over_the_bare_film's": 0.78, "quanta_with_the_chemical_potential_shifted_by_eV": {"-0.2": 5.37, "-0.1": 4.72, "+0.1": 4.66, "+0.2": 4.42}, "conductivity_over_the_bulk's_if_all_states_had_one_lifetime": 1.46}, "[1-100]": {"in_quanta_of_2e2_over_h_per_nm_of_width": 4.59, "per_area_of_the_cross_section_per_fOhm_m2": 0.503, "the_bulk's_per_fOhm_m2": 0.303, "over_the_bulk's": 1.66, "over_the_bare_film's": 0.804, "quanta_with_the_chemical_potential_shifted_by_eV": {"-0.2": 5.09, "-0.1": 4.79, "+0.1": 4.57, "+0.2": 4.46}, "conductivity_over_the_bulk's_if_all_states_had_one_lifetime": 1.52}}, "density_of_states_at_the_chemical_potential_per_eV_and_atom_of_the_conductor": 0.296, "the_bulk's_density_of_states": 0.15, "mean_of_the_two_faces'_work_functions_eV": 5.16, "adsorption_energy_eV_per_atom": -4.81}, "RPBE": {"lengths_scaled_by": 1.0065, "ballistic_conductance_along": {"[11-20]": {"in_quanta_of_2e2_over_h_per_nm_of_width": 4.12, "per_area_of_the_cross_section_per_fOhm_m2": 0.447, "the_bulk's_per_fOhm_m2": 0.275, "over_the_bulk's": 1.62, "over_the_bare_film's": 0.79, "quanta_with_the_chemical_potential_shifted_by_eV": {"-0.2": 5.24, "-0.1": 4.6, "+0.1": 4.25, "+0.2": 3.96}, "conductivity_over_the_bulk's_if_all_states_had_one_lifetime": 1.49}, "[1-100]": {"in_quanta_of_2e2_over_h_per_nm_of_width": 4.22, "per_area_of_the_cross_section_per_fOhm_m2": 0.458, "the_bulk's_per_fOhm_m2": 0.275, "over_the_bulk's": 1.67, "over_the_bare_film's": 0.817, "quanta_with_the_chemical_potential_shifted_by_eV": {"-0.2": 4.85, "-0.1": 4.62, "+0.1": 4.18, "+0.2": 3.96}, "conductivity_over_the_bulk's_if_all_states_had_one_lifetime": 1.56}}, "density_of_states_at_the_chemical_potential_per_eV_and_atom_of_the_conductor": 0.27, "the_bulk's_density_of_states": 0.151, "mean_of_the_two_faces'_work_functions_eV": 4.98, "adsorption_energy_eV_per_atom": -4.24}, "PBEsol+SOC": {"lengths_scaled_by": 0.9952, "ballistic_conductance_along": {"[11-20]": {"in_quanta_of_2e2_over_h_per_nm_of_width": 4.46, "per_area_of_the_cross_section_per_fOhm_m2": 0.489, "the_bulk's_per_fOhm_m2": 0.298, "over_the_bulk's": 1.64, "over_the_bare_film's": 0.73, "quanta_with_the_chemical_potential_shifted_by_eV": {"-0.2": 5.08, "-0.1": 4.71, "+0.1": 4.59, "+0.2": 4.49}, "conductivity_over_the_bulk's_if_all_states_had_one_lifetime": 1.45}, "[1-100]": {"in_quanta_of_2e2_over_h_per_nm_of_width": 4.62, "per_area_of_the_cross_section_per_fOhm_m2": 0.507, "the_bulk's_per_fOhm_m2": 0.298, "over_the_bulk's": 1.7, "over_the_bare_film's": 0.753, "quanta_with_the_chemical_potential_shifted_by_eV": {"-0.2": 4.83, "-0.1": 4.73, "+0.1": 4.75, "+0.2": 4.58}, "conductivity_over_the_bulk's_if_all_states_had_one_lifetime": 1.52}}, "density_of_states_at_the_chemical_potential_per_eV_and_atom_of_the_conductor": 0.314, "the_bulk's_density_of_states": 0.156}}, "agreement_on_the_conductance_per_area": {"[11-20]": {"range_across_methods_as_percent_of_their_mean": 14, "it_is": "above the bulk's in every method"}, "[1-100]": {"range_across_methods_as_percent_of_their_mean": 15, "it_is": "above the bulk's in every method"}}, "inside_the_film": {"about": "In r²SCAN. The shares of the conductance along [11-20] weigh each state by its projections on the atoms' spheres, which favour d orbitals.", "layers": 5, "spacings_of_the_top_layers_in_the_bulk_and_here_A": [[1.42, 1.385], [1.42, 1.431], [1.42, 1.441]], "the_cover": {"atoms_per_nm2": 6.8, "height_over_the_conductor's_highest_atom_A": 1.2, "bonds_within_1.25_times_its_shortest_A": {"W": [2.04, 2.08, 2.08]}, "percent_of_the_conductance": 2.1}, "percent_of_the_conductance_by_layer_from_the_top": [["W2", 32.8], ["C2", 1.8], ["W2", 21.9], ["C2", 4.2], ["W2", 37.2]]}, "structure_in_r²SCAN": {"repeat_A": [[4.3746, 2.5256, 0.0], [-1.4582, 2.5256, 0.0]], "currents'_directions": {"[11-20]": [1.0, 0.0, 0.0], "[1-100]": [0.0, -1.0, 0.0]}, "atoms_A": [["W", -0.014, 0.004, 7.549], ["C", 1.443, 0.845, 8.905], ["W", -0.02, 0.0, 10.348], ["C", 1.448, 0.848, 11.766], ["W", -0.012, 0.005, 13.153], ["W", 1.442, 2.528, 7.547], ["C", 2.903, 3.372, 8.9], ["W", 1.449, 2.532, 10.338], ["C", 2.904, 3.373, 11.783], ["W", 1.443, 2.529, 13.166], ["O", 1.409, 0.825, 14.364]]}, "run_times": ["r²SCAN relaxation of a bulk crystal, in VASP, 4 runs (1 to 2 atoms): 13 to 41 s each on 16 vCPUs (AMD EPYC, Intel Xeon).", "r²SCAN bands of a bulk crystal, in VASP (2 atoms): 1,062 s on 16 vCPUs (AMD EPYC).", "PBEsol relaxation of a bulk crystal, in VASP, 4 runs (1 to 2 atoms): 5 to 50 s each on 16 vCPUs (AMD EPYC, Intel Xeon).", "PBEsol bands of a bulk crystal, in VASP (2 atoms): 257 s on 16 vCPUs (AMD EPYC).", "RPBE relaxation of a bulk crystal, in VASP, 4 runs (1 to 2 atoms): 10 to 38 s each on 16 vCPUs (AMD EPYC, Intel Xeon).", "RPBE bands of a bulk crystal, in VASP (2 atoms): 310 s on 16 vCPUs (AMD EPYC).", "PBEsol bands with spin–orbit coupling of a bulk crystal, in VASP (2 atoms): 1,563 s on 16 vCPUs (AMD EPYC).", "PBEsol relaxation of a film, in VASP, 9 runs (5 to 11 atoms): 48 to 1,796 s each on 16 vCPUs (AMD EPYC, Intel Xeon).", "r²SCAN relaxation of a film, in VASP, 2 runs (5 to 11 atoms): 105 to 463 s each on 16 vCPUs (AMD EPYC).", "r²SCAN single point of a film, in VASP, 5 runs (5 to 11 atoms): 122 to 455 s each on 16 vCPUs (AMD EPYC, Intel Xeon).", "r²SCAN bands of a film, in VASP, 2 runs (5 to 11 atoms): 416 to 2,755 s each on 16 vCPUs (AMD EPYC).", "r²SCAN single point of a bulk crystal, in VASP, 2 runs (1 to 2 atoms): 15 to 33 s each on 16 vCPUs (AMD EPYC, Intel Xeon).", "PBEsol bands of a film, in VASP, 2 runs (5 to 11 atoms): 163 to 1,217 s each on 16 vCPUs (Intel Xeon).", "PBEsol single point of a bulk crystal, in VASP, 2 runs (1 to 2 atoms): 16 to 19 s each on 16 vCPUs (AMD EPYC, Intel Xeon).", "RPBE bands of a film, in VASP, 2 runs (5 to 11 atoms): 198 to 1,343 s each on 16 vCPUs (Intel Xeon).", "RPBE single point of a bulk crystal, in VASP, 2 runs (1 to 2 atoms): 11 to 18 s each on 16 vCPUs (AMD EPYC, Intel Xeon).", "PBEsol bands with spin–orbit coupling of a film, in VASP, 2 runs (5 to 11 atoms): 951 to 7,617 s each on 16 vCPUs (AMD EPYC, Intel Xeon).", "PBEsol relaxation of a film, in VASP, which ended unfinished (11 atoms): 1,777 s on 16 vCPUs (AMD EPYC).", "r²SCAN relaxation of a molecule, in VASP, 2 runs (2 atoms): 24 to 63 s each on 16 vCPUs (AMD EPYC).", "r²SCAN single point of a molecule, in VASP (2 atoms): 34 s on 16 vCPUs (AMD EPYC).", "PBEsol single point of a film, in VASP (5 atoms): 49 s on 16 vCPUs (Intel Xeon).", "PBEsol relaxation of a molecule, in VASP, 2 runs (2 atoms): 14 to 30 s each on 16 vCPUs (AMD EPYC).", "PBEsol single point of a molecule, in VASP (2 atoms): 14 s on 16 vCPUs (AMD EPYC).", "RPBE single point of a film, in VASP (5 atoms): 80 s on 16 vCPUs (AMD EPYC).", "RPBE relaxation of a molecule, in VASP, 2 runs (2 atoms): 17 to 28 s each on 16 vCPUs (AMD EPYC).", "RPBE single point of a molecule, in VASP (2 atoms): 13 s on 16 vCPUs (AMD EPYC)."]}